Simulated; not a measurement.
{"formula": "InP", "space_group": "F-43m", "property": "a dopant's or impurity's charge states, levels and formation energy", "of": {"defect": "interstitial Si"}, "series": ["Guests between the atoms in InP (F-43m)", "Si between the atoms in different crystals"], "results": {"r²SCAN+rVV10": {"method": {"name": "r²SCAN+rVV10 supercell at one k-point, searched from several starting structures in PBEsol, corrected for its size, and set against HSE06's band edges, with the energies of the states that are stable or nearly so from a larger supercell of 128 atoms at four k-points", "program": "VASP 6.6.1 for the supercells and the alignment of the band edges, and our DFT code for the host's permittivities, gap in HSE06 and competing phases, with our own scripts for the search, the relaxations and the size correction", "known_error": "As it's run here, against 10 measured levels of interstitials (all in Si or Ge), this method was 0.08 eV off on average, or 7% of the gap (18% at worst), where guessing mid-gap is 27% off. Any that it didn't find in the gap (2) count as at its edge. That passed our mark. The tests of the method as it's run here weren't blind: the calculation, and our rules for which values count, were refined after results on those cases had been seen, though nothing was fitted to them. Formation energies were checked only for 8 interstitial 3d metals in Si, and were 0.43 eV (16%) from measured ones on average, and mostly too low.", "formation_energies": "They are VASP's, all lowered by 0.04 eV, which is our DFT code's difference from it on single points at a charge of +2, each with its own elements. That is because VASP's PAW files here are lighter."}, "values": {"host_band_gap_in_HSE06_eV": 1.42, "stable_charges": [2, 0], "transition_levels": [{"charges": "+2/0", "above_valence_band_eV": 1.23, "below_conduction_band_eV": 0.19}], "formation_energy_with_fermi_level_at_valence_band_top_eV": {"+4": 1.48, "+2": 1.47, "0": 3.92, "-1": 5.79}, "formation_energy_with_fermi_level_in_mid_gap_eV": 2.88, "growth_for_these_energies": {"favours_the_defect": "most", "chemical_potentials_from_elements_at_0_K_eV": {"Si": 0.0}, "in_equilibrium_with": ["elemental Si"]}}, "bader_charges": {"method": "Bader's partition of r²SCAN+rVV10's density in our DFT code, on VASP's structures and spins, in units of e. They are usually much smaller than formal charges.", "by_the_cell's_charge": {"+2": {"guest": 0.81, "nearest_neighbours": [{"element": "P", "count": 4, "mean_charge": -1.01, "in_the_perfect_crystal": -0.97}]}, "0": {"guest": -0.07, "nearest_neighbours": [{"element": "In", "count": 4, "mean_charge": 0.82, "in_the_perfect_crystal": 0.97}, {"element": "P", "count": 1, "mean_charge": -0.68, "in_the_perfect_crystal": -0.97}]}}}, "second_code": {"method": "Our DFT code repeated the stable states in r²SCAN+rVV10 as single points on VASP's structures and spins, with its own PAW files and its own energies of the elements. It then searched each for a lower electronic state, with the spin free and the atoms held. The structures, the band edges, any change in a larger supercell and any hydrogen-like estimate are taken from the first calculation, so those aren't checked.", "levels_above_valence_band": {"(+2/0)": {"VASP_eV": 1.23, "dft_eV": 1.23, "difference_as_percent_of_the_gap": 0.6}}, "formation_energy_from_the_elements_in_mid_gap": {"VASP_eV": 2.93, "dft_eV": 2.88, "difference_as_percent": -1.5}, "search_by_charge": {"+2": "It found no state more than 0.05 eV lower.", "0": "It found no state more than 0.05 eV lower."}}}, "HSE06": {"method": {"name": "HSE06 supercell at one k-point, with the atoms relaxed from where r²SCAN+rVV10 left them after a search in PBEsol, and corrected for its size, with r²SCAN+rVV10's changes of energy in a larger supercell of 128 atoms at four k-points", "program": "Our DFT code, after the semilocal runs in VASP 6.6.1, with our own scripts for the search, the relaxations and the size correction", "known_error": "As it's run here, against 9 measured levels of interstitials (all in Si or Ge), this method was 0.13 eV off on average, or 12% of the gap (28% at worst), where guessing mid-gap is 26% off. Any that it didn't find in the gap (2) count as at its edge. That missed our pass mark, since it lacked over a fifth of the levels. It gave no value for 1 more. The tests of the method as it's run here weren't blind: the calculation, and our rules for which values count, were refined after results on those cases had been seen, though nothing was fitted to them."}, "values": {"host_band_gap_eV": 1.42, "stable_charges": [4, 2, 0], "further_charges_may_be_stable": true, "transition_levels": [{"charges": "+4/+2", "above_valence_band_eV": 0.02, "below_conduction_band_eV": 1.4}, {"charges": "+2/0", "above_valence_band_eV": 1.29, "below_conduction_band_eV": 0.12}]}}, "DD-RSH-CAM": {"method": {"name": "DD-RSH-CAM supercell at one k-point, with the atoms relaxed from where r²SCAN+rVV10 left them after a search in PBEsol, and corrected for its size, with r²SCAN+rVV10's changes of energy in a larger supercell of 128 atoms at four k-points", "program": "Our DFT code, after the semilocal runs in VASP 6.6.1, with our own scripts for the search, the relaxations and the size correction", "known_error": "As it's run here, against 9 measured levels of interstitials (all in Si or Ge), this method was 0.23 eV off on average, or 20% of the gap (54% at worst), and mostly too high, where guessing mid-gap is 26% off. Any that it didn't find in the gap (2) count as at its edge. That missed our pass mark, since it lacked over a fifth of the levels. It gave no value for 1 more. The tests of the method as it's run here weren't blind: the calculation, and our rules for which values count, were refined after results on those cases had been seen, though nothing was fitted to them."}, "values": {"host_band_gap_eV": 1.45, "stable_charges": [4, 2, 0], "further_charges_may_be_stable": true, "transition_levels": [{"charges": "+4/+2", "above_valence_band_eV": 0.07, "below_conduction_band_eV": 1.38}, {"charges": "+2/0", "above_valence_band_eV": 1.37, "below_conduction_band_eV": 0.08}]}}}, "formation_energy_from_the_elements_in_mid_gap": {"about": "The guest comes from its element at 0 K, and any atom that it replaces returns to its own, so no compound limits their chemical potentials. The Fermi level is in the middle of HSE06's gap, and each method has its own lowest charge there. The elements have r²SCAN's structures and magnetic orders in each method, but for weak moments and moves worth under 0.05 eV, and any change that r²SCAN found in a larger supercell is added in each. Unless it's noted otherwise, the r²SCAN and rev-vdW-DF2 values are VASP's, shifted by our DFT code's difference from it on single points in r²SCAN. The HSE06 value comes from the same code and supercells as its levels, with no dispersion forces. The rev-vdW-DF2 value comes from single points in VASP on r²SCAN's structures and spins, at each charge within 0.5 eV of the lowest in r²SCAN. HSE06's and rev-vdW-DF2's formation energies haven't been checked against measurements.", "r²SCAN+rVV10": {"program": "VASP, shifted towards our DFT code", "charge": 2, "energy_eV": 2.88}, "HSE06": {"program": "our DFT code", "charge": 2, "energy_eV": 2.94, "by_charge_with_fermi_level_at_valence_band_top_eV": {"+4": 1.49, "+2": 1.52, "0": 4.11}}, "rev-vdW-DF2": {"program": "VASP, shifted towards our DFT code", "charge": 2, "energy_eV": 2.63}, "agreement": {"on_the_sign": "they agree", "spread_eV": 0.31, "spread_as_percent_of_the_mean_size": 11}}, "explaining_quantities": {"about": "These are for the first supercell, and the charges that came out stable, except those whose energy is only an estimate. Each functional relaxes from the last one's structure, and stops once it's predicted to gain under 8 meV more (16 in r²SCAN, after its first step), so distances may be a few hundredths of an Å off its own minimum, or still the last one's. One k-point can split bonds that should be equal, by as much as 6% for a soft centre in a narrow gap, and so a splitting of that size doesn't show a real distortion. A guest's move off its site may be false too. Orbitals are Kohn–Sham ones at the supercell's one k-point, which misses the band edges, and count from that functional's own valence-band top with no correction for the cell's charge, so they aren't transition levels. The nearest atoms needn't all be bonded.", "host_band_edges_on_r²SCAN+rVV10's_structure_with_the_mean_potentials_aligned": {"r²SCAN+rVV10": {"valence_band_top_eV": 0.0, "conduction_band_bottom_eV": 1.06}, "HSE06": {"conduction_band_bottom_eV": 1.18}}, "host_static_permittivity_in_r²SCAN_principal_values": [12.5, 12.5, 12.5], "r²SCAN+rVV10": {"moments_and_shares": "within VASP's atomic spheres", "by_charge": {"+2": {"nearest_atoms_Å": {"P": [2.41, 2.41, 2.43, 2.44]}, "the_cell's_moment_μB": 0, "highest_filled_orbital": {"eV": 0.07, "percent_on_the_guest": 21}, "lowest_empty_orbital": {"eV": 1.49, "percent_on_the_guest": 19}}, "0": {"nearest_atoms_Å": {"P": [2.27], "In": [2.53, 2.63, 2.68, 2.68]}, "largest_move_of_a_host_atom_Å": 2.4, "the_cell's_moment_μB": 0, "highest_filled_orbital": {"eV": 0.2, "percent_on_the_guest": 2}, "lowest_empty_orbital": {"eV": 1.91, "percent_on_the_guest": 1}}}}, "HSE06": {"moments_and_shares": "Hirshfeld's and Voronoi's, in our DFT code", "by_charge": {"+4": {"nearest_atoms_Å": {"P": [2.28, 2.28, 2.36, 2.36]}, "largest_move_of_a_host_atom_Å": 3.05, "the_cell's_moment_μB": 0, "highest_filled_orbital": {"percent_on_the_guest": 0}, "lowest_empty_orbital": {"eV": 1.29, "percent_on_the_guest": 1}}, "+2": {"no_atom_moved_in_this_functional": true, "nearest_atoms_Å": {"P": [2.41, 2.41, 2.43, 2.44]}, "the_cell's_moment_μB": 0, "highest_filled_orbital": {"eV": 0.16, "percent_on_the_guest": 15}, "lowest_empty_orbital": {"eV": 1.93, "percent_on_the_guest": 18}}, "0": {"nearest_atoms_Å": {"P": [2.28], "In": [2.52, 2.62, 2.7, 2.7]}, "largest_move_of_a_host_atom_Å": 2.34, "the_cell's_moment_μB": 0, "highest_filled_orbital": {"percent_on_the_guest": 7}, "lowest_empty_orbital": {"eV": 2.4, "percent_on_the_guest": 6}}}}, "DD-RSH-CAM": {"moments_and_shares": "Hirshfeld's and Voronoi's, in our DFT code", "by_charge": {"+4": {"nearest_atoms_Å": {"P": [2.28, 2.28, 2.35, 2.36]}, "largest_move_of_a_host_atom_Å": 3.05, "the_cell's_moment_μB": 0, "highest_filled_orbital": {"eV": -0.23, "percent_on_the_guest": 0}, "lowest_empty_orbital": {"eV": 1.41, "percent_on_the_guest": 1}}, "+2": {"no_atom_moved_in_this_functional": true, "nearest_atoms_Å": {"P": [2.41, 2.41, 2.43, 2.44]}, "the_cell's_moment_μB": 0, "highest_filled_orbital": {"eV": 0.15, "percent_on_the_guest": 15}, "lowest_empty_orbital": {"eV": 2.04, "percent_on_the_guest": 18}}, "0": {"nearest_atoms_Å": {"P": [2.27], "In": [2.53, 2.63, 2.7, 2.7]}, "largest_move_of_a_host_atom_Å": 2.35, "the_cell's_moment_μB": 0, "highest_filled_orbital": {"eV": 0.26, "percent_on_the_guest": 7}, "lowest_empty_orbital": {"eV": 2.49, "percent_on_the_guest": 5}}}}}, "structure": {"host": {"relaxed_in": "r²SCAN+rVV10", "relaxed_by": "our DFT code", "cell": {"a": 5.886}, "sites": [["In", "4a", 0, 0, 0], ["P", "4c", 0.25, 0.25, 0.25]], "starting_structure": "a measured one from the Crystallography Open Database"}, "defect_in_r²SCAN+rVV10": {"supercell_vectors_Å": [[-8.829, 0.0, 8.829], [0.0, 8.829, 8.829], [-8.829, 8.829, 0.0]], "the_16_nearest_atoms_from_the_guest_by_charge_Å": {"+2": [["P", -1.39, 1.37, 1.4], ["P", 1.41, 1.37, -1.39], ["P", -1.4, -1.41, -1.39], ["P", 1.4, -1.42, 1.4], ["In", 0.01, 3.11, 0.0], ["In", 0.0, 0.01, -3.12], ["In", -3.12, 0.01, 0.0], ["In", 0.0, 0.0, 3.12], ["In", -0.01, -3.13, -0.01], ["In", 3.13, -0.01, 0.0], ["P", -1.49, 4.43, -1.5], ["P", 1.5, 4.44, 1.5], ["P", -4.44, -1.5, 1.5], ["P", 1.5, -1.5, -4.44], ["P", -1.5, 1.5, -4.45], ["P", -4.44, 1.5, -1.5]], "0": [["P", 0.57, 2.12, 0.58], ["In", 1.41, -1.56, 1.41], ["In", -1.56, -1.45, -1.55], ["In", -1.86, 1.24, 1.48], ["In", 1.5, 1.24, -1.85], ["P", 2.73, 2.82, -0.03], ["P", -0.04, 2.82, 2.73], ["P", 2.89, -0.12, 2.89], ["P", 2.86, -3.05, -0.07], ["P", -0.06, -3.06, 2.86], ["P", -0.02, 2.79, -3.12], ["P", -3.12, 2.8, -0.03], ["P", -3.01, -3.02, -0.11], ["P", -0.12, -3.02, -3.02], ["P", -3.04, -0.25, 3.04], ["P", -3.05, -0.06, -3.05]]}}}, "notes": {"on all the methods": ["Charges from +4 to −2 were calculated, in a supercell of 54 atoms whose images lie 12.5 Å apart. There, at one mean-value k-point, away from Γ, VASP relaxed 120 defect structures with PBEsol, and then, with r²SCAN+rVV10, the best at each charge that the defect held. A relaxation stops, often at its first step in the second functional, once it is predicted to gain under 4 meV more in the first or 8 meV in the second (16 after its first step), and that gain is counted. One that runs out of steps may have up to 50 meV left. The size correction (after Kumagai and Oba) uses a static permittivity of 12.5. Of the structures in PBEsol, 60 began from random places, at charges of +4, +3, +2, +1 and 0, and 19 of these came to no usable end. Where PBEsol left other forms near the best there, the lowest few were relaxed in r²SCAN+rVV10 too. Last, 15 in PBEsol began from the best structure of a nearby charge, which led to a lower state at a charge of 0 and −1. That stage, with its finds carried to nearby charges, lowered the first supercell's own state by 0.06 eV at 0 and 0.42 eV at −1.", "Only its likeliest places and some random ones were calculated, so a lower one may have been missed.", "A guest that takes a host atom's site, and leaves that atom between the others, can count as this defect too, but the search often misses such forms. The values aren't compared with those of the two as separate defects, which may cost less.", "At a charge of 0 it has in effect taken one P's site in the first supercell, so the atom without a site is the host's.", "Only the nearest neighbours are listed, so longer bonds may be left out.", "Every value leaves out spin–orbit coupling, which in r²SCAN+rVV10 narrows the host's gap by 0.03 eV (3%).", "The host was relaxed with its symmetry kept. On a coarser k-mesh that both codes took, VASP's gap with the supercell's PAW files differs from our DFT code's in HSE06 by −0.004 eV (−0.2%), and in DD-RSH-CAM by −0.016 eV (−1.1%).", "DD-RSH-CAM's share of exact exchange comes from the electronic permittivity in r²SCAN, and wasn't made self-consistent. Fitted to the screening in the random-phase approximation on r²SCAN's bands, its inverse range is 1.20 Å⁻¹.", "The search can still miss a lower structure. In 91 settled defects of a random sample, twelve further random starting structures at each charge that they held lowered the least energy at some Fermi level by over 0.1 eV in 11, in r²SCAN's first supercell. The median of those falls was 0.4 eV (17% of the gap), and the largest 1.9 eV. Counting unstable charges too, 27 of 424 states fell by over 0.1 eV. This record's values include no such further random structures.", "At a charge of 0 and −1, the search's last stage replaced its earlier state, for a gain of under 0.5 eV. That earlier state could still be the lower in a larger supercell or a hybrid.", "To scale any error here, 0.1 eV is 7.1% of this crystal's gap in HSE06. The tests and other runs of ours that the methods' notes cite mostly used earlier builds of the programs."], "on r²SCAN+rVV10": ["Aligned by the mean electrostatic potential, HSE06's valence-band top lies 0.24 eV below r²SCAN+rVV10's, and its conduction-band bottom 0.12 eV above r²SCAN+rVV10's, whose gap is 1.06 eV with the supercell's settings. Unless it is said below, a deep level stays put while those edges move, so its depth changes by that edge's shift.", "With r²SCAN+rVV10, VASP also relaxed the states that are stable or nearly so in a larger supercell, of 128 atoms whose images lie 16.6 Å apart, and corrected them likewise. That changed their energies by 0.00 eV at +4, +0.02 eV at +3 with the electron trapped, +0.11 eV at +2, +0.20 eV at +1 and +0.21 eV at 0. In that cell they and the perfect crystal were last relaxed with four k-points in place of one, which by itself changed their energies by up to 0.11 eV, except that a state with a trapped or a widely spread carrier kept one, and takes that change from a state without it. The results include those changes, while the structures are the first cell's. Any other charge takes the change of the nearest one that was repeated without a trapped carrier. Counting from the valence-band top, the first cell alone gave (+2/0) at 1.18 eV. A still larger cell might move the formation energy by up to as much again, either way.", "The level (+2/0) takes more than one electron at once (negative U), and there the charge +1 lies 0.16 eV higher by a hydrogen-like estimate. No negative state was found to be stable in the gap (though the crossing (0/−1) lies only 0.46 eV inside the conduction band).", "At a charge of +2, it has 4 P at 2.41 to 2.44 Å. At a charge of 0, it has 1 P at 2.27 Å and 4 In at 2.53 to 2.68 Å, and one P atom has moved 2.4 Å away from it, and two P have formed a bond of 2.35 Å.", "At a charge of +4 it or the atoms near it can rearrange, but the best such structure that was found misses being stable by 0.01 eV where it comes nearest: it has 4 P at 2.28 to 2.36 Å, and one In atom has moved 3.1 Å away from it.", "With the Fermi level at the valence-band top, the formation energy is 1.75 eV at a charge of +3. By these runs that charge is never stable, and in a larger cell the defect may not keep it.", "The size correction reaches 2.3 eV in the first supercell, so the energy at a charge of +4 is less sure.", "The chemical potentials rest on energies at 0 K in r²SCAN+rVV10, by our DFT code, of the elements, the host and any competing phases, each relaxed within its symmetry and searched for lower magnetic states in small cells. Those phases were picked from lists of known and predicted crystals by earlier calculations and learned potentials' estimates, so one may have been missed. Unmeasured cells that seem to be only the host with a little of the guest weren't counted."], "on HSE06": ["Our DFT code then relaxed the perfect cell and eight of the defect's structures in HSE06, on the same lattice but without dispersion forces. The perfect cell's atoms hardly moved. The valence-band top is the perfect cell's highest level, moved by HSE06's step from its k-point to the true top, and the gap of 1.4 eV is HSE06's by our DFT code.", "At each structure's end our DFT code searched for a lower electronic state, with the net spin free. The atoms were held in that search, so it can miss a state that is lower only once they have moved. For the states that count it found none more than 0.03 eV lower.", "With r²SCAN+rVV10, VASP also relaxed the states that are stable or nearly so in a larger supercell, of 128 atoms whose images lie 16.6 Å apart, and corrected them likewise. That changed their energies by 0.00 eV at +4, +0.02 eV at +3, +0.11 eV at +2, +0.20 eV at +1 and +0.21 eV at 0. In that cell they and the perfect crystal were last relaxed with four k-points in place of one, which by itself changed their energies by up to 0.11 eV, except that a state with a trapped or a widely spread carrier kept one, and takes that change from a state without it. HSE06 wasn't run in that cell, and its energies at those charges are given the same changes. Any other charge takes the change of the nearest one that was repeated without a trapped carrier. Where its own electron is spread and not trapped, that state takes the change of the one without it.", "As the Fermi level rises through the gap, the defect's charge goes from +4 to +2, then 0. (+4/+2) lies 0.02 eV above the valence-band top and 1.40 eV below the conduction-band bottom. It takes more than one electron at once (negative U), and there the charge +3 lies 0.40 eV higher. (+2/0) lies 1.29 eV above the valence-band top and 0.12 eV below the conduction-band bottom. It takes more than one electron at once, but there the charge +1 lies 0.09 eV higher by a hydrogen-like estimate, so near that a negative U isn't shown. No negative state was found to be stable in the gap.", "Counting from the valence-band top, the study from r²SCAN+rVV10's energies, in the same gap, has (+2/0) at 1.23 eV.", "At a charge of +2, it has 4 P at 2.41 to 2.44 Å. At a charge of +4, it has 4 P at 2.28 to 2.36 Å, and one In atom has moved 3.0 Å away from it. At a charge of 0, it has 1 P at 2.28 Å and 4 In at 2.52 to 2.70 Å, and one P atom has moved 2.3 Å away from it, and two P have formed a bond of 2.41 Å.", "At a charge of −2 it can rearrange, but the best such structure that was found misses being stable by 0.80 eV where it comes nearest: it has 1 P at 2.16 Å and 3 In at 2.50 Å, and one P atom has moved 2.1 Å away from it.", "The defect's own relaxation in HSE06 gained 0.01 eV at +4, 0.00 eV at +3, 0.00 eV at +2, 0.01 eV at +1, 0.07 eV at 0, 0.01 eV at −1 and 0.02 eV at −2.", "The following capture's numbers are only for information, and aren't settled, since one of its two states isn't counted as stable. At a charge of +3 the defect can capture a hole from the valence-band top, which frees 0.42 eV. The atoms then move, by 1.5 amu^½ Å in mass-weighted distance, and give 0.24 eV to phonons, so the emission peaks at 0.18 eV. Of that relaxation, 0.14 eV is the correction for the cell's size, mostly for the ions' polarisation beyond it. The motion and its forces are only those within the cell. By the forces that set off that motion, the phonons' mean energy is 34 meV, and so the Huang–Rhys factor is 7.2. That makes the band 0.21 eV wide at half its height in the cold, and 0.28 eV at 300 K. The two states' parabolas cross 0.03 eV up, which is the classical barrier to capture without light. Any error in HSE06's gap passes into these energies. This capture is at the level (+4/+3), 0.42 eV above the valence-band top and 0.99 eV below the conduction-band bottom. That isn't among the levels above, since the state at a charge of +3 misses being stable by 0.40 eV where it comes nearest. In that state, with one unpaired electron and 39% of the atoms' spin on three In, it has 4 P at 2.29 to 2.38 Å, and one In atom has moved 3.1 Å away from it.", "That near the valence-band top, and at so high a charge, (+4/+2) may not lie in the gap at all, given the error of the correction for the cell's size.", "At a charge of +4 it has in effect taken one In's site in the first supercell, so the atom without a site is the host's."], "on DD-RSH-CAM": ["Our DFT code then relaxed the perfect cell and eight of the defect's structures in DD-RSH-CAM, on the same lattice but without dispersion forces. The perfect cell's atoms hardly moved. The valence-band top is the perfect cell's highest level, moved by DD-RSH-CAM's step from its k-point to the true top, and the gap of 1.5 eV is DD-RSH-CAM's by our DFT code. DD-RSH-CAM's share of exact exchange falls from 100% at short range to 10% at long range, which is the inverse of the crystal's electronic permittivity, and is half way between at 0.4 Å.", "At each structure's end our DFT code searched for a lower electronic state, with the net spin free. The atoms were held in that search, so it can miss a state that is lower only once they have moved. For the states that count it found none more than 0.03 eV lower.", "With r²SCAN+rVV10, VASP also relaxed the states that are stable or nearly so in a larger supercell, of 128 atoms whose images lie 16.6 Å apart, and corrected them likewise. That changed their energies by 0.00 eV at +4, +0.02 eV at +3, +0.11 eV at +2, +0.20 eV at +1 and +0.21 eV at 0. In that cell they and the perfect crystal were last relaxed with four k-points in place of one, which by itself changed their energies by up to 0.11 eV, except that a state with a trapped or a widely spread carrier kept one, and takes that change from a state without it. DD-RSH-CAM wasn't run in that cell, and its energies at those charges are given the same changes. Any other charge takes the change of the nearest one that was repeated without a trapped carrier. Where its own electron is spread and not trapped, that state takes the change of the one without it.", "As the Fermi level rises through the gap, the defect's charge goes from +4 to +2, then 0. (+4/+2) lies 0.07 eV above the valence-band top and 1.38 eV below the conduction-band bottom. It takes more than one electron at once (negative U), and there the charge +3 lies 0.42 eV higher. (+2/0) lies 1.37 eV above the valence-band top and 0.08 eV below the conduction-band bottom. It takes more than one electron at once, but there the charge +1 lies 0.05 eV higher by a hydrogen-like estimate, so near that a negative U isn't shown. No negative state was found to be stable in the gap.", "Counting from the valence-band top, the study from r²SCAN+rVV10's energies, in HSE06's gap of 1.4 eV, has (+2/0) at 1.23 eV. That puts (+2/0) 0.19 eV below HSE06's conduction-band bottom.", "At a charge of +2, it has 4 P at 2.41 to 2.44 Å. At a charge of +4, it has 4 P at 2.28 to 2.36 Å, and one In atom has moved 3.0 Å away from it. At a charge of 0, it has 1 P at 2.27 Å and 4 In at 2.53 to 2.70 Å, and one P atom has moved 2.4 Å away from it, and two P have formed a bond of 2.39 Å.", "The defect's own relaxation in DD-RSH-CAM gained 0.01 eV at +4, 0.00 eV at +3, 0.00 eV at +2, 0.01 eV at +1, 0.04 eV at 0, 0.01 eV at −1 and 0.01 eV at −2.", "The following capture's numbers are only for information, and aren't settled, since one of its two states isn't counted as stable. At a charge of +3 the defect can capture a hole from the valence-band top, which frees 0.49 eV. The atoms then move, by 1.6 amu^½ Å in mass-weighted distance, and give 0.25 eV to phonons, so the emission peaks at 0.24 eV. Of that relaxation, 0.15 eV is the correction for the cell's size, mostly for the ions' polarisation beyond it. The motion and its forces are only those within the cell. By the forces that set off that motion, the phonons' mean energy is 34 meV, and so the Huang–Rhys factor is 7.4. That makes the band 0.22 eV wide at half its height in the cold, and 0.29 eV at 300 K. The two states' parabolas cross 0.06 eV up, which is the classical barrier to capture without light. Any error in DD-RSH-CAM's gap passes into these energies. This capture is at the level (+4/+3), 0.49 eV above the valence-band top and 0.96 eV below the conduction-band bottom. That isn't among the levels above, since the state at a charge of +3 misses being stable by 0.42 eV where it comes nearest. In that state, with one unpaired electron and 39% of the atoms' spin on three In, it has 4 P at 2.29 to 2.37 Å, and one In atom has moved 3.0 Å away from it.", "That near the valence-band top, and at so high a charge, (+4/+2) may not lie in the gap at all, given the error of the correction for the cell's size.", "At a charge of +4 it has in effect taken one In's site in the first supercell, so the atom without a site is the host's."]}, "run_times": ["HSE06 single point, with a search for lower states, in our DFT code (54 atoms): 141 s on 8 vCPUs (AMD EPYC).", "HSE06 relaxation, with a search for lower states, in our DFT code, 4 runs (54 to 55 atoms): 51 to 367 s each on 8 vCPUs (AMD EPYC, Intel Xeon).", "HSE06 band edges of the host in our DFT code (2 atoms): 5 s on 16 vCPUs (AMD EPYC).", "HSE06 relaxation, with a search for lower states, in our DFT code, 6 runs (55 atoms): 11 to 21 s each on one H200.", "DD-RSH-CAM single point, with a search for lower states, in our DFT code (54 atoms): 185 s on 8 vCPUs (AMD EPYC).", "DD-RSH-CAM relaxation, with a search for lower states, in our DFT code, 3 runs (54 to 55 atoms): 76 to 601 s each on 8 vCPUs (AMD EPYC, Intel Xeon).", "DD-RSH-CAM band edges of the host in our DFT code (2 atoms): 6 s on 16 vCPUs (AMD EPYC).", "DD-RSH-CAM relaxation, with a search for lower states, in our DFT code, 6 runs (55 atoms): 16 to 47 s each on one H200.", "HSE06 single point, with a search for lower states, in our DFT code (55 atoms): 8 s on one H200.", "DD-RSH-CAM single point, with a search for lower states, in our DFT code (55 atoms): 9 s on one H200.", "HSE06 single point of a reference in our DFT code (2 atoms): 7 s on 8 vCPUs (AMD EPYC).", "r²SCAN+rVV10 single point, with a search for lower states, in our DFT code, 3 runs (54 to 55 atoms): 27 to 41 s each on 8 vCPUs (AMD EPYC, Intel Xeon).", "r²SCAN+rVV10 single point of a reference in our DFT code (2 atoms): 5 s on 8 vCPUs (AMD EPYC)."]}